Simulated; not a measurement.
{"formula": "La2CoAgC", "space_group": "P4/mmm", "property": "orbital make-up of the electronic states", "method": {"name": "r²SCAN, with Löwdin's projections of the states", "program": "our DFT code", "known_error": "In our tests on 61 crystals, our DFT code and VASP agreed within 0.05 eV on a centre and 1 point on a share nine times in ten, but another choice of orbitals often changes a share by 10 to 60% of itself, and typically moves a centre by 0.1 eV, or by 0.3 for an early metal's d and 0.7 for a metal's p."}, "notes": ["Our DFT code projects the states on free atoms' orbitals, made orthogonal by Löwdin's method, and our own script averages over energy, so counts and shares are approximate.", "A shell's centre is the mean energy of the middle 80% of its filled states, over all its element's atoms, and its marks are the means around their 10% and 90% points. Its count includes its share of the bonds, so a formally empty shell has one too.", "Energies are from the Fermi level, and states are counted down to −12 eV, or −17 for La 5d and C 2p. A shell may have gaps between its marks, so its centre is a mean and needn't be a level. Weight in a distant band can pull a mark far out, and the centre too.", "Densities of states are of both spins, and are converged to about 5%, except beside narrow peaks and in dips. Those at the Fermi level are averaged over about 0.1 eV, so beside a steep edge they take in its tail.", "The rest of the states lies in shells that aren't named, such as most elements' outer s, or in no orbital, as between the atoms. Most metals' empty p shells aren't projected on, so their neighbours' counts and shares take in part of that weight.", "The d shell of La is wide enough to take in part of the neighbours' states, so its weight in the filled states and at the Fermi level can be too high.", "The f shell of La is empty in the free atom, so its count is mixed in from other states, and its weight in the filled states and at the Fermi level depends much on the projection.", "The remaining notes are on the crystal's structure and ground state.", "r²SCAN can give a metal moments that are too large, or that the real one lacks, and can choose the wrong order."], "values": {"filled_shells": {"La 5d": {"electrons_per_atom": 2.2, "centre_eV": -2.14, "lower_mark_eV": -6.1, "upper_mark_eV": -0.3}, "La 4f": {"electrons_per_atom": 0.2, "centre_eV": -1.94, "lower_mark_eV": -5.4, "upper_mark_eV": -0.3}, "Co 3d": {"electrons_per_atom": 7.7, "centre_eV": -2.23, "lower_mark_eV": -4.3, "upper_mark_eV": -0.9}, "Ag 4d": {"electrons_per_atom": 9.7, "centre_eV": -5.25, "lower_mark_eV": -5.5, "upper_mark_eV": -5.0}, "C 2p": {"electrons_per_atom": 3.3, "centre_eV": -3.0, "lower_mark_eV": -5.0, "upper_mark_eV": -1.2}}, "states_at_the_fermi_level_per_eV_per_atom": 0.45, "mean_states_per_eV_per_atom_in_ranges_from_the_fermi_level": {"−1.5 to 0 eV": 0.7, "−0.3 to 0 eV": 0.52, "0 to 0.3 eV": 0.54, "0 to 1.5 eV": 0.92}, "shares_at_the_fermi_level_percent": {"La 5d": 50, "Co 3d": 20, "La 4f": 5, "C 2p": 2, "Ag 4d": 2, "the rest": 20}, "states_at_the_fermi_level_per_eV_per_atom_of_its_element": {"La 5d": 0.56, "La 4f": 0.061, "Co 3d": 0.46, "Ag 4d": 0.041, "C 2p": 0.051}}, "structure": {"cell": {"a": 5.405, "c": 3.654}, "sites": [["La", "2e", 0, 0.5, 0.5], ["Co", "1a", 0, 0, 0], ["Ag", "1c", 0.5, 0.5, 0], ["C", "1b", 0, 0, 0.5]], "relaxed_in": "r²SCAN", "starting_structure": "a calculated one from the Open Quantum Materials Database"}, "ground_state": {"method": "r²SCAN", "program": "our DFT code", "energy_above_hull_meV_per_atom": 0, "magnetic_order": "antiferromagnetic"}, "notes_on_the_results": {"notes": ["Within 1.5 eV of the Fermi level the density of states, per eV and atom and averaged over about 0.1 eV, is highest (1.44) at −1.20 eV. It stays above half of that from −1.38 to −1.02 eV. Within 1.5 eV of the Fermi level it is lowest (0.43) at +0.05 eV."]}, "run_times": {"this_property": ["Our DFT code, r²SCAN single point with density of states (10 atoms, 245 k-points, 1,296-point k-mesh for the density of states, spin-polarised): 31 s on 16 vCPUs (AMD EPYC)."]}}